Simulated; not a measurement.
{"material": "amorphous Si₃₅Al₃₄Na₃₁ oxide", "family": "silicate glasses and oxynitrides", "design": {"base": "Si", "second": "Na", "second_percent": 31, "third": "Al", "third_percent": 34, "fourth": null, "fourth_percent": 0, "nitrogen": 0}, "nominal_atomic_percent": {"Al": 14.38, "Na": 13.11, "O": 57.72, "Si": 14.8}, "method": "One cell of this glass, which learned potentials quenched from the melt and DFT then relaxed. One cell's values scatter about the glass's. Springs kept the hot anions from pairing. So fast a quench leaves more disorder than a real glass has, and the composition may really crystallise or unmix. VASP then calculated the cells in r²SCAN+rVV10 at one k-point, without spin. A cell counts as relaxed if no force is over 0.15 eV/Å. A learned potential proposes how the ions follow a strain or a field, and directions in which it slides are pinned. That can leave one cell's modulus a fifth too high. The moduli are Voigt's averages, an upper bound. Neighbours are counted within 1.32 times the cation's usual distance to its three nearest anions, and their means are over the cations. The mean bond length averages each kind of bond's median. The formation energy is from the elements' crystals and molecules, whose runs had their own cutoff and k-meshes, with no correction. The electrons' responses are plain r²SCAN's. The spectrum is of independent electrons on a finer mesh, with the empty bands raised by HSE06's shift. Tauc's line is fitted where α is 30,000 to 200,000 per cm, and no gap is given where it ends well below the cells' lowest transitions. The index is at 633 nm, from ε∞ in a finite field, with that spectrum's dispersion.", "check_against_measurements": {"summary": "Against measurements on dense films and bulk glasses of oxides and oxynitrides, this method's mean error, and its root-mean-square error in a change, were: density 1% low and 5% (45 cases); Young's modulus 18% low and 21% (29 cases); index 1% high and 3% (34 cases); dielectric constant κ 3% low and 37% (76 cases); Tauc gap 13% low and 23% (31 cases, and 1 with no value). Over amorphous materials of all sorts, they were 1% high and 2% for 50 bond lengths, and 1% high and 13% for 53 coordination numbers. No formation energy or thermal conductivity was compared.", "properties": {"density": {"bar": "met", "least_change_taken_as_resolved": "12%"}, "Young's modulus": {"bar": "missed, with an error in a change of 21% (23% among films), against a bar of 11% and 64% for predicting no change", "least_change_taken_as_resolved": "26%"}, "refractive index": {"bar": "missed, with an error in a change of 4.1% among films, against a bar of 3.5% and 19% for predicting no change", "least_change_taken_as_resolved": "7%"}, "dielectric constant κ": {"bar": "missed, with an error in a change of 37% (45% among films), against a bar of 15% and 90% for predicting no change", "least_change_taken_as_resolved": "45%"}, "Tauc gap": {"bar": "missed, with an error in a change of 23%, against a bar of 9% and 39% for predicting no change", "least_change_taken_as_resolved": "26%"}, "mean bond length": {"bar": "missed, with an error in a change of 2.7% among films, against a bar of 2% and 22% for predicting no change", "least_change_taken_as_resolved": "4%"}, "mean coordination number": {"bar": "missed, with an error in a change of 13% (15% among films), against a bar of 10% and 69% for predicting no change", "least_change_taken_as_resolved": "17%"}}}, "atoms_in_the_cell": {"Al": 15, "Na": 13, "O": 59, "Si": 15}, "density_g_per_cm3": 2.406, "youngs_modulus_gpa": 59.317, "mean_coordination": 4.349, "mean_bond_length_angstrom": 1.953, "formation_energy_ev_per_atom": -2.912, "static_dielectric_constant": 5.216, "refractive_index": 1.503, "tauc_gap_ev": 5.735, "bulk_modulus_gpa": 46.896, "shear_modulus_gpa": 23.006, "electronic_dielectric_constant": 2.23, "hse06_gap_between_levels_at_gamma_ev": 5.117, "failures": [], "structure_from_the_learned_potential": {"cubic_cell_side_angstrom": 11.304, "positions_angstrom": {"Al": [[0.347, 4.47, 3.602], [1.325, 7.516, 3.585], [5.924, 10.866, 7.313], [1.889, 1.75, 11.038], [8.772, 11.13, 8.082], [6.001, 5.942, 4.527], [5.326, 4.621, 1.911], [6.759, 4.678, 8.663], [2.535, 1.655, 8.019], [4.989, 6.99, 8.452], [9.952, 6.686, 4.864], [2.514, 7.652, 8.631], [8.005, 2.13, 7.76], [9.244, 6.02, 10.33], [3.995, 1.795, 2.486]], "Na": [[10.607, 8.976, 8.996], [9.878, 0.668, 11.144], [8.105, 3.037, 10.624], [4.368, 4.256, 6.433], [6.773, 10.671, 1.51], [8.124, 7.734, 7.32], [9.775, 1.951, 3.021], [0.562, 10.199, 1.102], [3.061, 4.574, 10.24], [8.422, 5.819, 2.181], [2.888, 10.211, 4.72], [11.031, 2.759, 8.732], [3.534, 7.661, 0.256]], "O": [[1.081, 10.087, 8.04], [8.998, 7.231, 0.282], [2.012, 4.459, 3.079], [4.563, 11.194, 6.254], [0.655, 9.093, 3.269], [2.932, 1.884, 1.131], [7.37, 2.654, 3.265], [5.7, 1.95, 5.261], [11.065, 3.472, 4.901], [1.34, 4.92, 0.557], [4.842, 3.369, 3.176], [6.848, 7.224, 5.341], [9.955, 6.737, 8.903], [4.323, 6.109, 5.131], [8.352, 9.569, 8.739], [0.914, 1.27, 7.365], [2.172, 6.943, 2.131], [3.549, 1.072, 4.066], [3.437, 2.233, 6.607], [4.708, 8.679, 4.858], [6.774, 3.015, 8.535], [3.207, 0.154, 8.634], [1.449, 0.048, 10.559], [9.16, 5.185, 5.202], [9.673, 10.002, 4.303], [0.141, 6.236, 3.989], [0.732, 10.721, 5.37], [9.084, 2.972, 6.7], [1.107, 6.86, 8.09], [7.389, 0.573, 7.196], [6.413, 3.584, 0.979], [6.333, 7.874, 9.052], [10.863, 4.821, 7.228], [10.692, 4.064, 2.157], [7.336, 9.285, 11.069], [7.102, 9.426, 3.906], [6.16, 5.851, 2.792], [6.398, 4.371, 5.142], [10.083, 9.662, 11.055], [10.131, 10.811, 7.113], [11.253, 0.274, 2.866], [5.566, 5.51, 7.83], [7.768, 5.287, 9.845], [6.603, 9.431, 6.564], [10.349, 7.34, 6.435], [3.651, 6.655, 9.535], [5.882, 10.468, 9.04], [0.279, 2.497, 0.1], [8.651, 9.382, 1.894], [10.148, 4.63, 10.93], [9.056, 1.333, 8.996], [3.852, 5.175, 1.148], [3.776, 7.739, 7.234], [8.11, 1.474, 1.027], [9.029, 7.534, 3.679], [2.291, 2.598, 9.49], [5.588, 1.187, 1.935], [2.283, 7.841, 5.012], [2.499, 9.008, 9.769]], "Si": [[2.105, 10.521, 9.302], [6.913, 9.321, 9.478], [0.373, 11.114, 6.929], [8.651, 9.075, 3.474], [6.146, 3.095, 4.241], [10.933, 6.415, 7.646], [2.366, 5.349, 1.792], [10.01, 4.058, 5.988], [11.254, 4.001, 0.622], [6.322, 8.741, 5.17], [3.739, 7.531, 5.56], [8.863, 8.855, 0.351], [11.23, 10.423, 3.93], [6.874, 2.18, 1.716], [4.236, 1.289, 5.537]]}}, "structure_relaxed_by_dft": {"cubic_cell_side_angstrom": 11.261, "positions_angstrom": {"Al": [[0.361, 4.428, 3.595], [1.311, 7.487, 3.563], [5.873, 10.826, 7.298], [1.871, 1.762, 10.994], [8.735, 11.081, 8.05], [5.995, 5.915, 4.519], [5.33, 4.613, 1.895], [6.684, 4.635, 8.646], [2.534, 1.673, 7.994], [4.959, 6.964, 8.423], [9.915, 6.654, 4.84], [2.498, 7.634, 8.61], [7.946, 2.113, 7.73], [9.173, 5.991, 10.294], [3.975, 1.811, 2.473]], "Na": [[10.569, 8.936, 8.939], [9.88, 0.66, 11.105], [8.077, 2.989, 10.567], [4.324, 4.259, 6.394], [6.763, 10.629, 1.508], [8.079, 7.669, 7.308], [9.735, 1.944, 2.986], [0.57, 10.137, 1.087], [3.093, 4.55, 10.204], [8.435, 5.781, 2.184], [2.888, 10.172, 4.664], [10.986, 2.741, 8.712], [3.525, 7.64, 0.268]], "O": [[1.105, 10.044, 7.997], [8.952, 7.194, 0.296], [2.023, 4.417, 3.063], [4.513, 11.141, 6.23], [0.651, 9.066, 3.241], [2.923, 1.91, 1.115], [7.365, 2.65, 3.253], [5.686, 1.915, 5.226], [11.029, 3.429, 4.889], [1.339, 4.895, 0.545], [4.837, 3.369, 3.166], [6.833, 7.2, 5.33], [9.874, 6.707, 8.862], [4.31, 6.09, 5.098], [8.32, 9.522, 8.705], [0.919, 1.272, 7.341], [2.171, 6.915, 2.123], [3.514, 1.079, 4.04], [3.428, 2.244, 6.576], [4.687, 8.655, 4.82], [6.695, 2.974, 8.499], [3.214, 0.178, 8.617], [1.426, 0.064, 10.517], [9.121, 5.154, 5.166], [9.645, 10.002, 4.292], [0.148, 6.195, 3.977], [0.749, 10.697, 5.336], [9.039, 2.953, 6.689], [1.084, 6.849, 8.077], [7.351, 0.556, 7.163], [6.402, 3.564, 0.963], [6.303, 7.835, 9.035], [10.822, 4.8, 7.196], [10.646, 4.05, 2.155], [7.312, 9.254, 11.042], [7.083, 9.417, 3.902], [6.173, 5.826, 2.787], [6.38, 4.348, 5.15], [10.066, 9.612, 10.998], [10.103, 10.771, 7.094], [11.231, 0.296, 2.823], [5.529, 5.489, 7.784], [7.701, 5.243, 9.816], [6.556, 9.39, 6.56], [10.297, 7.316, 6.407], [3.629, 6.63, 9.508], [5.852, 10.436, 9.025], [0.255, 2.482, 0.094], [8.64, 9.372, 1.888], [10.092, 4.615, 10.885], [9.007, 1.327, 8.966], [3.855, 5.158, 1.132], [3.756, 7.717, 7.206], [8.096, 1.445, 1.027], [9.01, 7.52, 3.663], [2.267, 2.615, 9.455], [5.566, 1.178, 1.941], [2.258, 7.82, 4.993], [2.5, 8.986, 9.755]], "Si": [[2.107, 10.493, 9.274], [6.883, 9.284, 9.454], [0.386, 11.074, 6.896], [8.631, 9.062, 3.465], [6.137, 3.08, 4.232], [10.875, 6.391, 7.622], [2.367, 5.321, 1.779], [9.967, 4.027, 5.962], [11.202, 3.988, 0.616], [6.298, 8.716, 5.155], [3.719, 7.511, 5.534], [8.84, 8.82, 0.353], [11.201, 10.408, 3.899], [6.859, 2.163, 1.71], [4.208, 1.284, 5.508]]}}, "run_times": ["melt and quench on the learned potential PET-MAD-S 1.6 (with VASP's single points, to correct its pressure), 6 runs (101 to 102 atoms): 3,560 to 7,169 s each on 4 vCPUs (AMD EPYC, Intel Xeon).", "r²SCAN+rVV10 relaxation in VASP, 6 runs (101 to 102 atoms): 590 to 1,062 s each on 16 vCPUs (AMD EPYC).", "r²SCAN response to a field in VASP, 4 runs (101 to 102 atoms): 530 to 1,421 s each on 16 vCPUs (AMD EPYC, Intel Xeon).", "r²SCAN+rVV10 force constants in VASP, 4 runs (101 to 102 atoms): 790 to 1,203 s each on 16 vCPUs (AMD EPYC, Intel Xeon).", "r²SCAN+rVV10 elastic constants in VASP, 6 runs (101 to 102 atoms): 1,689 to 2,441 s each on 16 vCPUs (AMD EPYC).", "HSE06 levels in VASP, 4 runs (101 to 102 atoms): 140 to 214 s each on 16 vCPUs (AMD EPYC, Intel Xeon).", "r²SCAN optical spectrum in VASP, 4 runs (101 to 102 atoms): 404 to 661 s each on 16 vCPUs (AMD EPYC, Intel Xeon)."]}